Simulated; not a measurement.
{"formula": "C4H5AgN2", "space_group": "P2_1/c", "property": "orbital make-up of the electronic states", "method": {"name": "r²SCAN+rVV10, with Löwdin's projections of the states", "program": "our DFT code", "known_error": "In our tests on 61 crystals, our DFT code and VASP agreed within 0.05 eV on a centre and 1 point on a share nine times in ten, but another choice of orbitals often changes a share by 10 to 60% of itself, and typically moves a centre by 0.1 eV, or by 0.3 for an early metal's d and 0.7 for a metal's p."}, "notes": ["Our DFT code projects the states on free atoms' orbitals, made orthogonal by Löwdin's method, and our own script averages over energy, so counts and shares are approximate.", "A shell's centre is the mean energy of the middle 80% of its filled states, over all its element's atoms, and its marks are the means around their 10% and 90% points. Its count includes its share of the bonds, so a formally empty shell has one too.", "What a shell has below the lowest energy that is counted, as in the 2s bands of N, O and F, is left out, so its count can be short.", "Energies are from the valence-band top, and states are counted down to −12 eV. A shell may have gaps between its marks, so its centre is a mean and needn't be a level. Weight in a distant band can pull a mark far out, and the centre too.", "The shares of the highest filled and the lowest empty state are means over any states that are degenerate with them. Those within 0.3 eV can differ, since a flatter band nearby can outweigh that state.", "The remaining notes are on the crystal's structure and ground state.", "The gap in r²SCAN+rVV10 is typically 20 to 30% too narrow, by our tests."], "caution": "Some of these results are doubtful; see the notes after them.", "structure": {"cell": {"a": 7.372, "b": 5.81, "c": 12.807, "beta": 121.6}, "sites": [["Ag", "2a", 0, 0, 0], ["Ag", "2b", 0.5, 0, 0], ["C", "4e", 0.1565, 0.0655, 0.2717], ["C", "4e", 0.2646, 0.5464, 0.8818], ["C", "4e", 0.2666, 0.7368, 0.2443], ["C", "4e", 0.308, 0.5442, 0.1842], ["N", "4e", 0.1581, 0.5724, 0.685], ["N", "4e", 0.3353, 0.746, 0.3643], ["H", "4e", 0.0805, 0.2317, 0.2492], ["H", "4e", 0.1595, 0.4795, 0.1054], ["H", "4e", 0.2975, 0.4918, 0.9704], ["H", "4e", 0.3848, 0.0973, 0.7482], ["H", "4e", 0.4125, 0.598, 0.1517]], "relaxed_in": "r²SCAN+rVV10", "starting_structure": "a measured one from the Crystallography Open Database"}, "values": {"filled_shells": {"Ag 4d": {"electrons_per_atom": 9.7, "centre_eV": -2.68, "lower_mark_eV": -4.3, "upper_mark_eV": -1.4}, "C 2p": {"electrons_per_atom": 2.8, "centre_eV": -5.1, "lower_mark_eV": -9.0, "upper_mark_eV": -0.6}, "N 2p": {"electrons_per_atom": 3.7, "centre_eV": -4.66, "lower_mark_eV": -9.5, "upper_mark_eV": -1.3}, "H 1s": {"electrons_per_atom": 0.6, "centre_eV": -5.75, "lower_mark_eV": -9.0, "upper_mark_eV": -4.0}}, "shares_within_0.3_eV_of_the_valence_band_top_percent": {"C 2p": 75, "N 2p": 11, "Ag 4d": 8, "H 1s": 3, "the rest": 3}, "shares_within_0.3_eV_of_the_conduction_band_bottom_percent": {"C 2p": 17, "N 2p": 13, "H 1s": 8, "Ag 4d": 3, "the rest": 59}, "shares_of_the_highest_filled_state_percent": {"C 2p": 47, "Ag 4d": 23, "N 2p": 18, "H 1s": 3, "the rest": 9}, "shares_of_the_lowest_empty_state_percent": {"C 2p": 23, "N 2p": 13, "H 1s": 9, "the rest": 55}}, "ground_state": {"method": "r²SCAN+rVV10", "program": "our DFT code", "energy_above_hull_meV_per_atom": 194, "magnetic_order": "none"}, "notes_on_the_results": {"notes": ["The rest of the states lies in shells that aren't named, such as most elements' outer s, or in no orbital, as between the atoms. At the conduction-band bottom it is so large that the named shells are a poor description. Most metals' empty p shells aren't projected on, so their neighbours' counts and shares take in part of that weight.", "The remaining notes are on the crystal's structure and ground state.", "Its volume ends 7% smaller than in the measured structure from which it began. The calculation leaves out thermal and zero-point expansion."]}, "run_times": {"this_property": ["Our DFT code, r²SCAN+rVV10 single point with density of states (48 atoms, 60 k-points, 400-point k-mesh for the density of states): 65 s on 16 vCPUs (AMD EPYC)."]}}